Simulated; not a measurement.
{"material": "amorphous As₁₈Te₅₅Se₂₇", "family": "selector and phase-change alloys", "design": {"base": "Te", "second": "As", "second_percent": 18, "third": "Se", "third_percent": 27, "fourth": null, "fourth_percent": 0}, "nominal_atomic_percent": {"As": 18.0, "Se": 27.0, "Te": 55.0}, "method": "One cell of this glass. A learned potential (a NEP) made a melt of about 100 atoms at 1400 K. The DFT code then cooled it on r²SCAN+rVV10's own forces, from 1200 to 300 K at 14 K/ps under 0.3 GPa, at Γ, with large-core PAW datasets, a cutoff of 300 eV, a smearing of 0.15 eV, steps of 10 fs and a loose convergence of the electrons. It then relaxed the atoms and the volume at 0 K, with its usual datasets. One cell's values scatter about the glass's. The load was chosen to bring six trial glasses near their measured densities when a learned potential cooled them. So fast a quench leaves more disorder than a real glass has, and the composition may really crystallise or unmix. The DFT code calculated the cells in r²SCAN+rVV10 at Γ, without spin. A cell counts as relaxed if no force is over 0.15 eV/Å. A learned potential proposes how the ions follow a strain or a field, and directions in which it slides are pinned. That can leave one cell's modulus a fifth too high. The moduli are Voigt's averages, an upper bound. Neighbours are counted within 0.4 Å of the sum of their covalent radii but not across four-membered rings, and their means are over the atoms. The mean bond length averages each kind of bond's median. The formation energy is from the elements' crystals, in the same build and at the same cutoff but on their own k-meshes, with no correction. The electrons' responses are plain r²SCAN's. ε∞ and the Born charges are by perturbation theory, on a shifted 2×2×2 mesh. The spectrum is the DFT code's, of independent electrons on a 2×2×2 mesh, with the empty bands raised by HSE06's shift. Tauc's line is fitted where α is 100,000 to 400,000 per cm. The index is at 1550 nm, from that spectrum alone. The index leaves out the defects' absorption, below the Tauc gap or under 0.25 eV in r²SCAN. From that cut up to the foot of the range of Tauc's fit, or to 0.2 eV above the cut if that is higher, ε₂ is capped by a curve of Tauc's form, (1 − cut/E)², which is scaled to meet the spectrum there, so that ε₂ falls to zero with no step. That shape is a choice. The cut, and the share of ε₂ that the cap keeps, are the whole glass's. A nearly gapless cell's index can be a fifth from the others'. In plain r²SCAN this cell's gap is 0.91 eV at Γ, but 0.75 eV on the spectrum's mesh, so a gap at Γ overstates its band gap.", "check_against_measurements": "None of these values has been checked against measurements.", "atoms_in_the_cell": {"As": 18, "Se": 27, "Te": 55}, "density_g_per_cm3": 5.072, "youngs_modulus_gpa": null, "mean_coordination": 2.28, "mean_bond_length_angstrom": 2.638, "formation_energy_ev_per_atom": 0.068, "static_dielectric_constant": 23.037, "refractive_index": 3.703, "tauc_gap_ev": 0.918, "bulk_modulus_gpa": null, "shear_modulus_gpa": null, "electronic_dielectric_constant": 12.627, "hse06_gap_between_levels_at_gamma_ev": 1.272, "failures": [], "structure_relaxed_by_dft": {"cubic_cell_side_angstrom": 15.091, "positions_angstrom": {"As": [[4.107, 0.827, 4.231], [1.384, 3.068, 8.74], [13.668, 8.174, 2.763], [12.379, 2.568, 14.785], [3.137, 4.128, 4.421], [3.053, 6.64, 9.611], [11.893, 3.103, 3.357], [6.756, 13.008, 10.086], [3.961, 1.137, 13.931], [8.785, 13.092, 11.575], [12.366, 12.244, 0.656], [9.656, 4.236, 9.178], [14.69, 9.913, 14.054], [6.692, 8.01, 1.018], [10.472, 2.17, 6.253], [8.426, 5.953, 7.859], [8.38, 0.47, 8.658], [3.378, 3.757, 11.927]], "Se": [[2.397, 14.772, 15.057], [12.854, 10.93, 12.882], [12.222, 8.657, 4.641], [11.755, 6.4, 9.66], [7.253, 6.983, 9.638], [1.623, 10.775, 9.383], [15.083, 4.459, 7.418], [14.462, 11.161, 1.035], [1.581, 11.169, 13.34], [7.601, 0.353, 14.765], [7.234, 10.873, 9.056], [13.607, 2.448, 1.776], [2.517, 2.325, 2.925], [12.642, 1.739, 5.179], [8.766, 6.817, 11.54], [12.104, 14.4, 13.071], [10.74, 0.439, 7.946], [3.264, 6.162, 12.077], [11.108, 0.509, 14.934], [14.358, 5.986, 3.239], [1.069, 9.054, 10.89], [11.495, 3.872, 7.65], [3.429, 4.43, 8.814], [7.965, 2.766, 8.041], [13.253, 11.938, 4.396], [4.798, 2.795, 5.643], [3.08, 3.361, 14.298]], "Te": [[8.463, 9.99, 12.942], [4.158, 10.67, 8.996], [0.155, 2.993, 11.119], [6.121, 12.534, 5.294], [7.295, 15.03, 5.262], [5.018, 12.218, 2.829], [5.148, 1.299, 9.588], [11.291, 7.085, 13.633], [5.037, 5.923, 1.16], [13.903, 12.545, 8.319], [14.942, 5.679, 0.547], [3.212, 14.744, 10.65], [6.765, 9.096, 3.394], [9.786, 14.433, 4.055], [2.757, 7.618, 2.908], [6.005, 3.242, 11.49], [10.562, 7.576, 7.623], [3.117, 0.31, 6.516], [10.557, 10.471, 9.728], [12.317, 8.721, 11.588], [14.598, 0.44, 9.925], [9.221, 11.938, 7.628], [10.494, 10.671, 1.66], [9.758, 1.742, 2.449], [7.149, 5.892, 13.294], [12.608, 5.032, 12.26], [0.826, 3.241, 5.238], [8.753, 0.655, 11.338], [2.476, 13.449, 3.158], [1.817, 12.99, 5.744], [11.928, 6.216, 5.571], [7.543, 12.652, 13.89], [8.801, 7.386, 4.185], [4.726, 12.599, 11.717], [4.627, 9.543, 6.44], [3.032, 7.343, 6.36], [8.983, 12.915, 1.261], [12.091, 13.224, 6.346], [0.818, 9.468, 3.75], [5.897, 9.17, 12.527], [5.468, 0.788, 0.935], [8.179, 3.334, 13.88], [7.239, 5.184, 4.817], [6.954, 4.238, 2.253], [11.859, 0.544, 10.813], [10.369, 4.151, 0.532], [12.914, 13.836, 2.704], [0.059, 14.868, 14.012], [12.942, 9.954, 8.393], [0.559, 13.091, 11.922], [0.476, 8.387, 6.442], [0.443, 7.047, 9.306], [1.824, 7.651, 0.305], [0.202, 5.856, 12.576], [4.929, 9.657, 15.082]]}}, "notes_on_the_results": {"why_null": "Values of youngs_modulus_gpa, bulk_modulus_gpa and shear_modulus_gpa that aren't known to be sound are left out."}, "run_times": ["melt and quench on a learned NEP in LAMMPS, and an anneal on PET-MAD-S 1.6, of which only 4 hot melts are used here, 6 runs (100 atoms): 951 to 1,229 s each on 4 vCPUs (AMD EPYC).", "r²SCAN+rVV10 dynamics in the DFT code, for one of a quench's four stages, 16 runs (100 atoms): 183 to 249 s each on one H100.", "r²SCAN+rVV10 relaxation, 4 runs (100 atoms): 602 to 694 s each on 8 vCPUs (AMD EPYC).", "r²SCAN optical spectrum and HSE06 levels in the DFT code, 4 runs (100 atoms): 125 to 229 s each on 16 vCPUs (AMD EPYC, Intel Xeon).", "r²SCAN+rVV10 elastic constants in the DFT code, with the ions' moves proposed by the learned potential PET-MAD-S 1.6, 4 runs (100 atoms): 213 to 609 s each on 16 vCPUs (AMD EPYC, Intel Xeon).", "r²SCAN response to a field in the DFT code, 4 runs (100 atoms): 24 to 32 s each on one H100.", "r²SCAN+rVV10 force constants in the DFT code, along moves proposed by the learned potential PET-MAD-S 1.6, 4 runs (100 atoms): 157 to 308 s each on 16 vCPUs (AMD EPYC, Intel Xeon)."]}